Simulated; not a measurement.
{"film": "amorphous Ga₂O₃", "defect": "one added H", "method": "Plane-wave PAW DFT in VASP 6.6.1, with the potentials In_d, Ga_d_GW, Zn, O and H, at 450 eV, in a periodic amorphous cell of about 72 metal atoms, made self-consistent at the one k-point (¼, ¼, ¼). Each run begins with a rough one in PBEsol, which in a charged cell gives a BRMIX warning, as it starts from neutral atoms. Every run is a single point at a structure that r²SCAN relaxed in our DFT code, in a cell that a learned potential had quenched. A defect's structure is a minimum from a search about one site. It needn't be the lowest there, nor its charge the stable one. The cell has one defect for about 100 O, and a uniform background cancels any charge. Its O are matched to the perfect film's by the least movement, which also names any vacant site, and a distance from the defect is from the nearest of that site and its H. r²SCAN and LAK are meta-GGAs, and HSE06 is a screened hybrid. A quadrupole coupling, as NMR sees it, is C_Q = eQV_zz/h, where V_zz is the largest principal value in size of the electric field gradient at the nucleus, with the atoms at rest and no spin. η is that tensor's asymmetry, from 0 to 1, and near 1 the sign of C_Q means little. Q is 2.85783 for ²H, −25.58 for ¹⁷O, 772 for ¹¹⁵In, 107 for ⁷¹Ga and 122 for ⁶⁷Zn, in mb (Pyykkö, Mol. Phys. 116, 1328, 2018), the last good to 8%. The cores are frozen, so their polarisation is left out. The atoms described are any H, any hydroxyl's O, the nearest metal to any H on metal and, where electrons are trapped, the nearby metal or pair of metals whose spheres gain most s electrons in r²SCAN. Beside an H, those must also match the metals that hold the electrons in our DFT code. If that leaves no O or no metal, the most changed one is added, which is that within 4 Å whose 1s level the defect moves most, up or down. In, Ga and Zn count as bonded to O within 2.65, 2.35 and 2.5 Å, and to H within 2.45, 2.2 and 2.25, and H to O within 1.3.", "film's_making": "The film is modelled by 8 cubic, periodic and stoichiometric cells of 180 atoms, with no surface and no hydrogen of their own. A learned potential cooled each from a melt, at 10 K/ps from 1,900 to 700 K, at no pressure. r²SCAN relaxed the cells to zero pressure, though a cube keeps a shear stress of about 1 GPa, and aged them: it put a vacancy (neutral, and +2) or a proton at each O, or a hydride beside each metal atom, relaxed, undid that and relaxed again, and kept any form that was over 0.04 eV lower with no O–O or metal–metal bond. A wider search can still find lower ones. A sputtered or ALD film isn't made so, and its structure may differ.", "known_errors": "Against PySCF's r²SCAN with all electrons in 11 small molecules, the gradients at In, Ga and Zn were on average 10 to 12% too small with the usual potentials, and 2 to 4% with semicore ones, which free the next s and p shells. With either they were about 4% too small at O, and 3% too large at H. In four cells of amorphous InGaZnO₄, semicore potentials raised In's by 10%, Ga's by 9% and Zn's by 4%. No value here is corrected for that. In five defects' cells with the usual potentials, a cutoff of 600 eV or four k-points moved an element's in r²SCAN by under 1% on average. No larger cell was tried, and no second code has repeated a film.", "lab_check": "Against seven measured couplings of Zn, Ga and O in crystalline oxides and hydroxides, r²SCAN's median miss was 20%, which misses our bar of 15%, LAK's 20% and HSE06's 18%. r²SCAN's were 20 to 26% too small at three Ga, 43% at the one Zn, and up to 17% too large at three O. With semicore potentials, which we tried afterwards, its median miss was 18%. We found none at In or H, or in a film.", "series": "Quadrupole couplings: added H atoms in amorphous Ga₂O₃", "cell": {"name": "cell 3, site 104", "atoms_with_no_defect": "Ga72 O108", "side_Å": 12.74, "film's_density_g/cm³": 5.26}, "charge": "−1", "hydrogen_is": "H on metal", "atoms_within_4_Å_of_the_defect_or_described_below,_by_their_numbers_in_this_cell,_xyz_in_Å": "H 180: 0.00 0.00 0.00; Ga 39: -1.31 -0.15 -0.75; Ga 36: 0.77 0.91 1.91; O 80: -0.37 -0.50 2.33; O 121: 1.61 -0.90 -1.63; O 155: -0.14 2.34 1.04; O 164: 2.35 0.10 1.35; O 159: -1.12 -1.12 -2.30; O 170: -2.11 1.59 -0.91; O 104: -0.98 -2.66 0.71; Ga 6: -2.00 -1.35 1.79; O 119: -2.91 -0.81 0.21; Ga 61: 2.62 -2.07 -0.67; Ga 48: -1.86 2.87 0.52; O 117: 2.10 -2.56 1.03; Ga 60: 0.56 -1.97 -2.90; Ga 12: 2.18 0.52 -2.78; O 122: 2.34 2.11 -1.69; Ga 7: 0.53 -3.42 1.53; Ga 32: 0.97 3.71 0.44", "about_this_form": ["This form came from a search for H on metal, which usually isn't the lowest at this charge: in r²SCAN a hydroxyl beside a metal–metal bond is often lower.", "The film doesn't go back once this defect is undone, so its changes include a lasting rearrangement."], "nuclei": [{"nucleus": "²H of atom 180", "is": "an H on metal", "neighbours_(and_how_many_O_each_metal_has)": "Ga at 1.52 Å (3 O); nearest O at 2.41 and 2.46 Å", "C_Q_MHz": {"r²SCAN": 0.095, "LAK": 0.099, "HSE06": 0.096}, "η": {"r²SCAN": 0.04, "LAK": 0.05, "HSE06": 0.04}}, {"nucleus": "¹⁷O of atom 119", "is": "the most changed O within 4 Å", "neighbours_(and_how_many_O_each_metal_has)": "Ga at 1.90 Å (5 O), Ga at 1.97 Å (3 O), Ga at 2.17 Å (5 O)", "from_the_defect_Å": 3.02, "in_the_perfect_film": "Ga at 1.88 Å (5 O), Ga at 1.95 Å (5 O), Ga at 2.11 Å (5 O)", "moved_from_there_Å": 0.42, "in_the_perfect_film_in_r²SCAN": {"C_Q_MHz": 3.07, "η": 0.74}, "C_Q_MHz": {"r²SCAN": 3.82, "LAK": 3.71, "HSE06": 3.9}, "η": {"r²SCAN": 0.55, "LAK": 0.56, "HSE06": 0.53}}, {"nucleus": "⁷¹Ga of atom 39", "is": "the nearest metal to an H on metal", "neighbours": "O at 1.84, 1.92 and 1.97 Å; H at 1.52 Å; nearest metal Ga at 2.89 Å", "from_the_defect_Å": 1.52, "in_the_perfect_film": "O at 1.85, 1.90, 1.92 and 1.93 Å; nearest metal Ga at 3.08 Å", "moved_from_there_Å": 0.75, "in_the_perfect_film_in_r²SCAN": {"C_Q_MHz": 24.8, "η": 0.61}, "C_Q_MHz": {"r²SCAN": -29.5, "LAK": -29.6, "HSE06": -30.2}, "η": {"r²SCAN": 0.98, "LAK": 0.97, "HSE06": 0.98}}], "other_atoms_within_4_Å": {"columns": "the atom (and its neighbours), its distance from the defect in Å, C_Q in MHz in the perfect film in r²SCAN, the same here in r²SCAN, LAK and HSE06, and η here in r²SCAN", "rows": ["Ga 36 (4 O) 2.25 32.7 17.1 17.2 17.6 0.10", "O 80 (Ga3) 2.41 7.04 6.60 6.28 6.76 0.82", "O 121 (Ga3) 2.46 7.34 4.75 4.53 4.88 0.59", "O 155 (Ga3) 2.56 5.82 6.77 6.39 6.95 0.43", "O 164 (Ga3) 2.71 4.85 -4.63 -4.41 -4.77 0.96", "O 159 (Ga3) 2.79 5.96 5.48 5.16 5.65 0.35", "O 170 (Ga3) 2.79 5.93 4.95 4.64 5.12 0.42", "O 104 (Ga3) 2.92 4.37 4.04 3.75 4.22 0.41", "Ga 6 (5 O) 3.00 -12.5 5.7 5.8 5.8 0.35", "Ga 61 (4 O) 3.40 2.2 8.8 8.8 9.3 1.00", "Ga 48 (5 O) 3.46 -15.9 12.8 13.0 13.1 0.75", "O 117 (Ga3) 3.47 5.80 6.11 5.73 6.31 0.43", "Ga 60 (5 O) 3.55 22.3 20.2 20.4 20.5 0.10", "Ga 12 (5 O) 3.57 15.4 -11.2 -11.1 -11.5 0.71", "O 122 (Ga3) 3.57 5.34 5.40 5.11 5.53 0.75", "Ga 7 (5 O) 3.79 -17.0 15.5 15.5 15.8 0.96", "Ga 32 (4 O) 3.86 -15.2 -12.9 -12.9 -13.5 0.57"]}, "run_times": ["r²SCAN ground state, with core levels and field gradients, in VASP, 2 runs (180 to 181 atoms): 475 to 719 s each on 16 vCPUs (AMD EPYC, Intel Xeon).", "LAK ground state, with core levels and field gradients, in VASP (181 atoms): 482 s on 16 vCPUs (Intel Xeon).", "HSE06 ground state, with core levels and field gradients, in VASP (181 atoms): 3,068 s on 16 vCPUs (AMD EPYC)."]}